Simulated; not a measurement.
{"formula": "CsLiPbF6", "space_group": "P312", "property": "spin–orbit splittings at the band edges", "method": {"name": "r²SCAN with spin–orbit coupling", "program": "dft", "known_error": "In our tests on 11 semiconductors with no atom heavier than tellurium, r²SCAN's split-off energies were typically 5% under the measured ones (in Carrier and Wei, arXiv:cond-mat/0403409), while its gaps are usually too narrow, and its spin splittings have had only one test against measurement (Sakano et al., arXiv:1205.3005)."}, "notes": ["The bands, and so the gap, were made self-consistent with spin–orbit coupling, with no atom moved.", "Coordinates of k are in the reciprocal axes of the conventional cell.", "The remaining notes are on the crystal's structure and ground state.", "The gap of a halide in r²SCAN is typically 25 to 35% too narrow, by our tests."], "values": {"r²SCAN_gap_without_the_coupling_eV": 4.35, "r²SCAN_gap_with_the_coupling_eV": 4.35, "valence_top_at": "near k = (0.33, 0.33, 0.33)", "conduction_bottom_at": "Γ", "valence_spin_splitting_meV": 2, "conduction_spin_splitting_meV": 0, "conduction_spin_splitting_coefficient_α_eV_Å": "under 0.05"}, "structure": {"cell": {"a": 5.495, "c": 6.574}, "sites": [["Cs", "1a", 0, 0, 0], ["Li", "1d", "1/3", "2/3", 0.5], ["Pb", "1f", "2/3", "1/3", 0.5], ["F", "6l", 0.0032, 0.3864, 0.677]], "relaxed_in": "r²SCAN", "starting_structure": "a calculated one from the Alexandria database"}, "ground_state": {"method": "r²SCAN", "program": "dft", "energy_above_hull_meV_per_atom": 32, "magnetic_order": "none"}, "notes_on_the_results": {"notes": ["Without the coupling, neither edge is a threefold level that lies clear of the other bands, so no split-off energy is given.", "Spins at the valence edge: the band's two branches lie 2.3 meV apart. The edge is a valley away from the k-points at which time reversal makes them meet, so it has no linear coefficient. Of such points the band comes nearest to the edge at L, 61 meV lower, near which its branches part by 2αk, with α of 0.10 eV Å roughly along [0 1 3] and next to nothing across it.", "Spins at the conduction edge: the band's two branches lie within 1 meV of each other. Near Γ they have no splitting that is linear in k, or one with a coefficient under 0.05 eV Å."]}, "run_times": {"this_property": ["r²SCAN+SOC single point with band energies (9 atoms, 81 k-points, with a search for the band edges over many further k-points): 23 s on 16 vCPUs (Intel Xeon)."]}}